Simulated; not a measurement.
{"material": "amorphous Hf₆₀Zr₂₈Al₁₂ oxide", "nominal_atomic_percent": {"Al": 4.08, "Hf": 20.41, "O": 65.99, "Zr": 9.52}, "how_its_cells_were_made": "The learned potential PET-MAD-S 1.6 cooled 6 melts of about 99 atoms (starting temperature 4000 to 4500 K) at 89 to 300 K/ps, with its pressure corrected to DFT's, to 45% of their starting temperature, and then to 300 K in a few ps. VASP, in r²SCAN+rVV10 without spin, then relaxed each glass's atoms and volume at 0 K. Springs kept the hot anions from pairing. So fast a quench leaves more disorder than a real glass has, and the composition may really crystallise or unmix.", "cell": "Number 1 of 6. One cell's values scatter about the glass's.", "atoms_in_the_cell": {"Al": 4, "Hf": 21, "O": 68, "Zr": 10}, "structure": {"method": "A learned potential's quench, last relaxed in r²SCAN+rVV10 by our DFT code.", "cubic_cell_side_angstrom": 10.772, "positions_angstrom": {"Al": [[8.72, 4.89, 3.7], [3.85, 5.92, 2.35], [2.53, 2.98, 7.97], [3.47, 10.69, 2.53]], "Hf": [[8.16, 2.75, 7.7], [8.56, 9.37, 6.79], [8.92, 10.65, 0.98], [7.09, 8.46, 9.52], [6.13, 10.21, 4.31], [5.43, 4.34, 10.52], [5.6, 8.22, 1.55], [2.86, 1.53, 10.7], [5.25, 3.58, 6.99], [6.32, 6.93, 4.6], [3.07, 5.08, 5.08], [0.56, 10.17, 4.91], [8.17, 6.04, 7.39], [0.14, 0.18, 8.72], [8.3, 6.31, 0.87], [10.53, 7.76, 9.51], [0.07, 3.73, 9.02], [3.3, 1.37, 5.15], [2.18, 5.72, 10.45], [5.58, 2.95, 3.27], [4.48, 6.65, 7.72]], "O": [[3.29, 4.33, 6.98], [1.22, 9.18, 8.88], [9.31, 1.85, 1.99], [5.03, 8.41, 4.97], [0.47, 9.15, 2.99], [2.15, 3.96, 9.45], [4.13, 8.86, 7.74], [9.38, 4.47, 7.95], [9.85, 7.62, 1.19], [5.25, 8.8, 10.36], [7.75, 10.71, 5.45], [5.0, 4.88, 8.65], [9.64, 1.87, 8.7], [4.97, 2.74, 5.21], [8.59, 6.8, 9.66], [3.52, 7.71, 1.33], [3.84, 5.11, 0.76], [1.37, 7.71, 0.11], [5.33, 6.69, 2.85], [10.19, 3.84, 3.68], [3.15, 6.89, 6.25], [2.19, 3.01, 4.82], [2.07, 0.08, 6.26], [9.88, 7.35, 7.41], [4.79, 10.76, 5.83], [7.61, 8.81, 0.8], [6.46, 7.02, 8.25], [0.91, 3.0, 7.29], [10.51, 10.63, 10.67], [2.83, 10.49, 0.92], [9.02, 2.46, 5.91], [10.75, 1.29, 4.42], [7.95, 6.44, 3.12], [8.99, 5.59, 5.44], [6.67, 1.16, 3.39], [1.59, 1.56, 9.14], [10.26, 10.48, 6.82], [5.01, 9.87, 2.53], [4.16, 4.46, 3.38], [8.89, 10.37, 2.97], [9.05, 9.26, 8.94], [3.78, 1.91, 7.34], [1.33, 8.38, 5.56], [5.22, 5.59, 5.78], [3.28, 6.95, 9.3], [7.03, 8.62, 3.46], [4.44, 2.61, 10.32], [1.76, 2.38, 1.37], [0.39, 5.82, 9.38], [1.1, 5.33, 1.4], [3.76, 0.04, 9.41], [10.52, 6.73, 3.56], [2.64, 10.32, 4.03], [1.05, 5.15, 5.59], [6.29, 3.46, 1.41], [2.54, 6.45, 3.48], [4.03, 1.49, 3.14], [7.1, 4.36, 6.98], [7.61, 0.97, 0.08], [9.66, 8.75, 5.07], [10.12, 3.32, 0.01], [6.79, 9.84, 8.03], [7.51, 3.54, 3.86], [8.87, 4.61, 1.68], [7.36, 3.76, 9.73], [6.37, 6.38, 0.43], [6.32, 1.9, 7.72], [7.53, 7.66, 6.09]], "Zr": [[3.11, 8.91, 10.1], [8.61, 1.57, 4.03], [3.25, 8.95, 5.89], [1.19, 7.44, 2.22], [5.05, 0.19, 7.91], [8.06, 2.84, 0.58], [0.23, 3.5, 1.8], [9.13, 8.33, 3.16], [0.23, 3.17, 5.43], [0.0, 6.83, 5.58]]}}, "density": {"method": "The volume that VASP's r²SCAN+rVV10 gave after the learned potential's quench.", "known_error": "It was 4% from the measured density (root mean square) in 45 oxide glasses and dense films.", "g_per_cm3": 7.78}, "thermal_conductivity": {"method": "Calculated by the harmonic theory of Allen and Feldman, in r²SCAN+rVV10 without spin, by our plane-wave PAW DFT code. That relaxed the cell's atoms again at its volume, to 0.003 eV/Å, and found its force constants by perturbation theory, at 500 eV and Γ. They were interpolated to 4×4×4 wavevectors, with the long-ranged forces of the Born charges. A mode's diffusivity sums its couplings to the others by the heat flux, and we gave that sum's delta function a Gaussian's standard deviation of 1.1 meV, which is four spacings of the lower half of the modes. The modes have Bose–Einstein statistics, and the structure is frozen at every temperature. Anharmonicity, the long free paths of sound waves, any electrons' heat and a film's interfaces are left out.", "known_error": "It usually reads low, and it failed its check on films. For about 55 bulk oxide glasses at room temperature, it gave a median 0.8 of the measured value, and 0.65 to 1.1 for eight in ten. About a quarter of those were measured as diffusivities, which we multiplied by our own heat capacities. For 19 oxide and nitride films the median was 0.8 too, but that range was 0.5 to 1.6, and it predicted the changes between one laboratory's films no better than assuming none. In–Zn and In–Ga–Zn oxides read 0.45 to 0.75, and no oxide of Hf or Zr could be checked. Other temperatures are nearly unchecked, and the cold values can be much lower still, as Si₃N₄'s was at 100 K.", "at_300_k_w_per_m_k": 0.871, "along_x_y_and_z_at_300_k_w_per_m_k": [0.927, 0.857, 0.83], "by_temperature_w_per_m_k": {"100 K": 0.419, "150 K": 0.588, "200 K": 0.714, "250 K": 0.805, "300 K": 0.871, "400 K": 0.953, "500 K": 0.999, "600 K": 1.03}}, "dielectric_response": {"method": "Perturbation theory in r²SCAN+rVV10 by our DFT code, on a shifted 2×2×2 mesh, with the ions' part from the harmonic modes at Γ. One soft mode can dominate that part in a cell.", "known_error": "These weren't themselves checked against measurements. In 356 oxide cells both constants were a median 2% above those of a method in VASP, whose static constant erred by about 25% against measured oxides. That one was 1.6 to 1.8 times too high for five of nine films with much La or Zr, and only 0.4 to 0.6 of the four highest measured constants, those of Nb₂O₅, SrTa₂O₆, LaLuO₃ and a bismuth borate.", "electronic_dielectric_constant": 4.39, "static_dielectric_constant": 22.9, "mean_born_charges_e": {"Al": 3.12, "Hf": 5.04, "O": -2.5, "Zr": 5.17}}, "notes_on_the_results": {"remarks": ["1 of the 6 melts showed Bragg peaks at first, and ended amorphous only when cooled again, faster."]}, "run_times": ["r²SCAN+rVV10 relaxation, perturbation theory with a field and Allen–Feldman sums in our DFT code (103 atoms): 723 s on 16 vCPUs (AMD EPYC)."]}